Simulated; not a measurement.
{"material": "amorphous Hf₅₆Si₃₀Al₁₄ oxide", "family": "amorphous high-κ oxides", "design": {"base": "Hf", "second": "Si", "second_percent": 30, "third": "Al", "third_percent": 14, "fourth": null, "fourth_percent": 0, "nitrogen": 0}, "nominal_atomic_percent": {"Al": 4.78, "Hf": 19.11, "O": 65.87, "Si": 10.24}, "method": "One cell of this glass, which learned potentials quenched from the melt and DFT then relaxed. One cell's values scatter about the glass's. Springs kept the hot anions from pairing. So fast a quench leaves more disorder than a real glass has, and the composition may really crystallise or unmix. VASP then calculated the cells in r²SCAN+rVV10 at one k-point, without spin. A cell counts as relaxed if no force is over 0.15 eV/Å. A learned potential proposes how the ions follow a strain or a field, and directions in which it slides are pinned. That can leave one cell's modulus a fifth too high. The moduli are Voigt's averages, an upper bound. Neighbours are counted within 1.32 times the cation's usual distance to its three nearest anions, and their means are over the cations. The mean bond length averages each kind of bond's median. The formation energy is from the elements' crystals and molecules, whose runs had their own cutoff and k-meshes, with no correction. The electrons' responses are plain r²SCAN's. The spectrum is of independent electrons on a finer mesh, with the empty bands raised by HSE06's shift. Tauc's line is fitted where α is 30,000 to 200,000 per cm, and no gap is given where it ends well below the cells' lowest transitions. The index is at 633 nm, from ε∞ in a finite field, with that spectrum's dispersion.", "check_against_measurements": {"summary": "Against measurements on dense films and bulk glasses of oxides and oxynitrides, this method's mean error, and its root-mean-square error in a change, were: density 1% low and 5% (45 cases); Young's modulus 18% low and 21% (29 cases); index 1% high and 3% (34 cases); dielectric constant κ 3% low and 37% (76 cases); Tauc gap 13% low and 23% (31 cases, and 1 with no value). Over amorphous materials of all sorts, they were 1% high and 2% for 50 bond lengths, and 1% high and 13% for 53 coordination numbers. No formation energy or thermal conductivity was compared.", "properties": {"density": {"bar": "met", "least_change_taken_as_resolved": "12%"}, "Young's modulus": {"bar": "missed, with an error in a change of 21% (23% among films), against a bar of 11% and 64% for predicting no change", "least_change_taken_as_resolved": "26%"}, "refractive index": {"bar": "missed, with an error in a change of 4.1% among films, against a bar of 3.5% and 19% for predicting no change", "least_change_taken_as_resolved": "7%"}, "dielectric constant κ": {"bar": "missed, with an error in a change of 37% (45% among films), against a bar of 15% and 90% for predicting no change", "least_change_taken_as_resolved": "57%"}, "Tauc gap": {"bar": "missed, with an error in a change of 23%, against a bar of 9% and 39% for predicting no change", "least_change_taken_as_resolved": "26%"}, "mean bond length": {"bar": "missed, with an error in a change of 2.7% among films, against a bar of 2% and 22% for predicting no change", "least_change_taken_as_resolved": "4%"}, "mean coordination number": {"bar": "missed, with an error in a change of 13% (15% among films), against a bar of 10% and 69% for predicting no change", "least_change_taken_as_resolved": "17%"}}}, "atoms_in_the_cell": {"Al": 4, "Hf": 19, "O": 64, "Si": 10}, "density_g_per_cm3": 6.816, "youngs_modulus_gpa": 125.559, "mean_coordination": 5.485, "mean_bond_length_angstrom": 1.962, "formation_energy_ev_per_atom": -3.413, "static_dielectric_constant": 12.714, "refractive_index": 1.897, "tauc_gap_ev": 5.294, "bulk_modulus_gpa": 99.759, "shear_modulus_gpa": 48.658, "electronic_dielectric_constant": 3.515, "hse06_gap_between_levels_at_gamma_ev": 5.486, "failures": [], "structure_from_the_learned_potential": {"cubic_cell_side_angstrom": 10.588, "positions_angstrom": {"Al": [[7.046, 1.579, 7.395], [0.446, 3.316, 0.139], [6.082, 3.718, 9.726], [2.544, 9.258, 3.282]], "Hf": [[9.426, 6.328, 7.304], [7.675, 9.001, 1.601], [7.457, 0.427, 4.249], [1.52, 8.248, 7.806], [5.825, 4.552, 6.775], [8.591, 3.53, 4.824], [7.514, 7.921, 5.505], [4.965, 7.426, 3.262], [9.078, 1.12, 9.97], [1.678, 0.671, 9.434], [0.853, 0.917, 4.507], [6.842, 8.866, 9.014], [3.486, 8.878, 0.446], [1.032, 4.101, 5.992], [0.709, 7.269, 4.79], [5.054, 0.892, 9.729], [7.578, 2.583, 1.674], [2.16, 5.591, 2.486], [9.444, 10.021, 6.929]], "O": [[8.121, 9.841, 10.14], [0.501, 4.393, 1.751], [9.216, 7.003, 5.091], [10.53, 2.793, 4.755], [2.685, 7.412, 3.506], [2.89, 0.436, 3.811], [6.879, 1.884, 10.384], [3.233, 4.237, 1.52], [2.088, 1.954, 5.89], [5.226, 5.144, 8.874], [4.289, 5.766, 6.367], [3.37, 0.288, 0.006], [1.666, 5.126, 4.42], [0.298, 0.701, 2.62], [0.164, 2.068, 9.28], [7.141, 4.577, 0.232], [6.051, 0.249, 8.131], [7.422, 0.399, 1.976], [0.159, 6.542, 2.948], [4.539, 2.891, 10.248], [6.005, 3.512, 2.365], [1.152, 9.279, 4.401], [4.066, 2.961, 4.055], [2.959, 8.126, 6.38], [6.715, 3.182, 8.144], [5.463, 9.572, 10.407], [0.081, 10.574, 0.114], [4.118, 1.69, 1.884], [8.606, 0.961, 8.033], [8.665, 5.531, 8.936], [7.301, 7.343, 10.227], [10.544, 8.347, 6.546], [0.682, 10.278, 7.882], [7.481, 9.901, 6.043], [8.267, 8.233, 7.595], [5.371, 7.867, 5.253], [2.31, 3.781, 7.491], [9.341, 2.704, 0.657], [7.491, 2.031, 5.776], [4.172, 9.06, 2.406], [1.909, 6.699, 0.687], [7.237, 6.091, 6.566], [2.741, 6.441, 8.79], [9.568, 4.445, 6.409], [8.341, 2.084, 3.442], [8.745, 4.615, 3.095], [5.009, 7.641, 8.018], [0.847, 6.149, 6.58], [5.514, 0.732, 4.027], [9.681, 0.255, 5.193], [1.962, 2.329, 0.352], [0.85, 4.691, 9.749], [4.444, 5.495, 3.354], [3.288, 1.331, 8.274], [0.315, 7.115, 9.0], [6.499, 7.399, 2.159], [9.157, 6.078, 0.934], [9.614, 8.987, 1.889], [7.525, 9.009, 3.725], [4.65, 2.865, 6.675], [1.737, 9.324, 1.669], [6.349, 4.277, 4.795], [4.471, 7.151, 10.58], [2.316, 9.114, 9.397]], "Si": [[4.354, 7.35, 6.469], [9.854, 5.389, 2.216], [0.245, 10.007, 1.642], [4.169, 1.418, 3.491], [5.2, 4.067, 3.629], [1.393, 6.161, 9.83], [4.36, 6.489, 9.144], [3.145, 2.464, 7.065], [8.042, 5.874, 10.368], [3.427, 2.795, 0.9]]}}, "structure_relaxed_by_dft": {"cubic_cell_side_angstrom": 10.538, "positions_angstrom": {"Al": [[6.985, 1.571, 7.342], [0.443, 3.3, 0.115], [6.069, 3.686, 9.706], [2.528, 9.224, 3.281]], "Hf": [[9.387, 6.293, 7.278], [7.621, 8.964, 1.563], [7.449, 0.427, 4.209], [1.505, 8.224, 7.757], [5.81, 4.52, 6.763], [8.56, 3.532, 4.812], [7.485, 7.87, 5.461], [4.94, 7.393, 3.237], [9.005, 1.133, 9.924], [1.663, 0.667, 9.378], [0.844, 0.923, 4.48], [6.798, 8.834, 8.943], [3.452, 8.832, 0.456], [1.051, 4.074, 5.998], [0.719, 7.224, 4.777], [5.028, 0.879, 9.708], [7.578, 2.662, 1.69], [2.155, 5.564, 2.482], [9.385, 9.976, 6.897]], "O": [[8.084, 9.796, 10.082], [0.51, 4.369, 1.736], [9.18, 6.909, 5.073], [10.501, 2.802, 4.718], [2.667, 7.389, 3.493], [2.87, 0.437, 3.802], [6.855, 1.902, 10.36], [3.218, 4.227, 1.49], [2.077, 1.932, 5.889], [5.216, 5.113, 8.847], [4.265, 5.714, 6.345], [3.34, 0.283, 0.024], [1.652, 5.105, 4.413], [0.28, 0.712, 2.596], [0.15, 2.059, 9.203], [7.109, 4.565, 0.272], [6.021, 0.232, 8.103], [7.412, 0.409, 1.963], [0.148, 6.503, 2.945], [4.511, 2.874, 10.185], [5.939, 3.495, 2.346], [1.129, 9.243, 4.391], [4.013, 2.954, 4.042], [2.942, 8.09, 6.33], [6.702, 3.164, 8.125], [5.449, 9.513, 10.386], [0.072, 10.53, 0.095], [4.097, 1.677, 1.869], [8.546, 0.958, 7.988], [8.597, 5.488, 8.893], [7.249, 7.32, 10.177], [10.471, 8.29, 6.507], [0.694, 10.237, 7.8], [7.433, 9.853, 6.014], [8.214, 8.18, 7.547], [5.354, 7.813, 5.229], [2.384, 3.771, 7.465], [9.32, 2.722, 0.645], [7.473, 2.044, 5.743], [4.157, 9.041, 2.409], [1.893, 6.693, 0.695], [7.204, 6.04, 6.536], [2.725, 6.418, 8.753], [9.541, 4.402, 6.41], [8.327, 2.09, 3.431], [8.663, 4.553, 3.003], [4.981, 7.605, 7.986], [0.866, 6.118, 6.582], [5.498, 0.736, 4.021], [9.614, 0.259, 5.157], [1.944, 2.311, 0.335], [0.844, 4.677, 9.684], [4.381, 5.475, 3.343], [3.3, 1.298, 8.24], [0.292, 7.108, 8.967], [6.484, 7.332, 2.155], [9.137, 6.083, 0.909], [9.558, 8.935, 1.861], [7.504, 8.957, 3.698], [4.696, 2.774, 6.622], [1.723, 9.283, 1.672], [6.311, 4.274, 4.764], [4.452, 7.103, 0.024], [2.282, 9.07, 9.365]], "Si": [[4.331, 7.301, 6.435], [9.806, 5.362, 2.187], [0.233, 9.961, 1.621], [4.153, 1.411, 3.478], [5.153, 4.055, 3.615], [1.374, 6.151, 9.787], [4.342, 6.451, 9.122], [3.178, 2.428, 7.03], [7.995, 5.861, 10.325], [3.407, 2.781, 0.884]]}}, "run_times": ["melt and quench on the learned potential PET-MAD-S 1.6 (with VASP's single points, to correct its pressure), 6 runs (97 to 102 atoms): 5,889 to 8,913 s each on 4 vCPUs (AMD EPYC).", "r²SCAN+rVV10 relaxation in VASP, 6 runs (97 to 102 atoms): 331 to 547 s each on 16 vCPUs (AMD EPYC).", "r²SCAN response to a field in VASP, 4 runs (97 to 102 atoms): 1,306 to 2,031 s each on 16 vCPUs (AMD EPYC).", "r²SCAN+rVV10 force constants in VASP, 4 runs (97 to 102 atoms): 529 to 1,986 s each on 16 vCPUs (AMD EPYC).", "r²SCAN+rVV10 elastic constants in VASP, 6 runs (97 to 102 atoms): 868 to 1,475 s each on 16 vCPUs (AMD EPYC).", "HSE06 levels in VASP, 4 runs (97 to 102 atoms): 157 to 208 s each on 16 vCPUs (AMD EPYC, Intel Xeon).", "r²SCAN optical spectrum in VASP, 4 runs (97 to 102 atoms): 437 to 633 s each on 16 vCPUs (AMD EPYC, Intel Xeon)."]}